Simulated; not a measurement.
{"series": "dissociative adsorption, as the crystal changes (reaction: SiH₃Cl(g) → SiH₂Cl* + H*; face: (110); cover of the other sites: H; site: two bonded surface atoms)", "what_changes": "the crystal", "about": "These values are gathered from the members' own records, and the series may have further members that aren't given here. A pair of members is compared in the methods that have both. The methods disagree on it if two put it in opposite orders, each by more than any stated margin, and it's otherwise too close to tell if one is within that margin. Signs are counted likewise. A percentage is null where the mean size is within the margin. Agreement between methods doesn't show that they're right.", "quantities": [{"quantity": "the barrier from the lowest earlier minimum on the surface to the saddle, in eV", "methods_and_checks": ["Plane-wave PAW DFT on slabs in the DFT code, with no zero-point terms. A learned potential proposed the structures, r²SCAN+rVV10 converged them, and any other method is a single point on those. This sort of step missed our check against measurements. Against 3 measured activation energies of hydrides' and HCl's sticking on Si(001) and Ge(001), with zero-point terms added and the lowest of our mechanisms for each, r²SCAN+rVV10 was off by 0.33 eV on average (98% of their mean size), and too low in each. On the same structures the error was 0.26 eV (77%) in HSE06-D3(BJ), 0.21 eV (62%) in rev-vdW-DF2, 0.19 eV (57%) in RPBE. An apparent activation energy of sticking is only a rough measure of the saddle's energy from the gas. RPBE has no dispersion term, so can put a state that dispersion binds, as it does a large adsorbed molecule, far too high. The methods' agreement is therefore also counted without it. A value “on a cluster” is a hybrid's on the slab, corrected to the named method on a cluster that is cut from it, and so isn't independent of that hybrid's."], "members": [{"member": "Ge, at two bonded surface atoms (bare Ge and bare Ge)", "r²SCAN+rVV10": 0.57, "CCSD(T) on a cluster": 0.73, "HSE06-D3(BJ)": 0.64, "rev-vdW-DF2": 0.75, "RPBE": 0.75, "ωB97M-V on a cluster": 0.76}, {"member": "Si, at two bonded surface atoms (bare Si and bare Si)", "r²SCAN+rVV10": 0.16, "CCSD(T) on a cluster": 0.28, "HSE06-D3(BJ)": 0.19, "rev-vdW-DF2": 0.24, "RPBE": 0.19, "ωB97M-V on a cluster": 0.29}], "agreement": {"margin": 0.03, "all methods but CCSD(T) on a cluster and RPBE and ωB97M-V on a cluster": {"on_each_member's_sign": {"agree": 2, "disagree": 0}, "on_each_pair's_order": {"agree": 1, "disagree": 0}}, "all methods": {"on_each_member's_sign": {"agree": 2, "disagree": 0}, "on_each_pair's_order": {"agree": 1, "disagree": 0}}, "HSE06-D3(BJ) against r²SCAN+rVV10": {"on_each_member's_sign": {"agree": 2, "disagree": 0}, "on_each_pair's_order": {"agree": 1, "disagree": 0}, "mean_difference": 0.05, "mean_absolute_difference_as_percent_of_the_mean_size": 13.7, "mean_absolute_difference_in_changes_between_members_as_percent_of_their_mean_size": 9.8}, "rev-vdW-DF2 against r²SCAN+rVV10": {"on_each_member's_sign": {"agree": 2, "disagree": 0}, "on_each_pair's_order": {"agree": 1, "disagree": 0}, "mean_difference": 0.13, "mean_absolute_difference_as_percent_of_the_mean_size": 35.6, "mean_absolute_difference_in_changes_between_members_as_percent_of_their_mean_size": 24.4}, "CCSD(T) on a cluster against r²SCAN+rVV10": {"on_each_member's_sign": {"agree": 2, "disagree": 0}, "on_each_pair's_order": {"agree": 1, "disagree": 0}, "mean_difference": 0.14, "mean_absolute_difference_as_percent_of_the_mean_size": 38.4, "mean_absolute_difference_in_changes_between_members_as_percent_of_their_mean_size": 9.8}, "RPBE against r²SCAN+rVV10": {"on_each_member's_sign": {"agree": 2, "disagree": 0}, "on_each_pair's_order": {"agree": 1, "disagree": 0}, "mean_difference": 0.105, "mean_absolute_difference_as_percent_of_the_mean_size": 28.8, "mean_absolute_difference_in_changes_between_members_as_percent_of_their_mean_size": 36.6}, "ωB97M-V on a cluster against r²SCAN+rVV10": {"on_each_member's_sign": {"agree": 2, "disagree": 0}, "on_each_pair's_order": {"agree": 1, "disagree": 0}, "mean_difference": 0.16, "mean_absolute_difference_as_percent_of_the_mean_size": 43.8, "mean_absolute_difference_in_changes_between_members_as_percent_of_their_mean_size": 14.6}}}, {"quantity": "the largest rise on the whole way from the reactants to the products, any desorption included, in eV", "methods_and_checks": ["Plane-wave PAW DFT on slabs in the DFT code, with no zero-point terms. A learned potential proposed the structures, r²SCAN+rVV10 converged them, and any other method is a single point on those. This sort of step missed our check against measurements. Against 3 measured activation energies of hydrides' and HCl's sticking on Si(001) and Ge(001), with zero-point terms added and the lowest of our mechanisms for each, r²SCAN+rVV10 was off by 0.33 eV on average (98% of their mean size), and too low in each. On the same structures the error was 0.26 eV (77%) in HSE06-D3(BJ), 0.21 eV (62%) in rev-vdW-DF2, 0.19 eV (57%) in RPBE. An apparent activation energy of sticking is only a rough measure of the saddle's energy from the gas. RPBE has no dispersion term, so can put a state that dispersion binds, as it does a large adsorbed molecule, far too high. The methods' agreement is therefore also counted without it. A value “on a cluster” is a hybrid's on the slab, corrected to the named method on a cluster that is cut from it, and so isn't independent of that hybrid's."], "members": [{"member": "Ge, at two bonded surface atoms (bare Ge and bare Ge)", "r²SCAN+rVV10": 0.57, "CCSD(T) on a cluster": 0.73, "HSE06-D3(BJ)": 0.64, "rev-vdW-DF2": 0.75, "RPBE": 0.95, "ωB97M-V on a cluster": 0.76}, {"member": "Si, at two bonded surface atoms (bare Si and bare Si)", "r²SCAN+rVV10": 0.16, "CCSD(T) on a cluster": 0.28, "HSE06-D3(BJ)": 0.19, "rev-vdW-DF2": 0.24, "RPBE": 0.32, "ωB97M-V on a cluster": 0.29}], "agreement": {"margin": 0.03, "all methods but CCSD(T) on a cluster and RPBE and ωB97M-V on a cluster": {"on_each_member's_sign": {"agree": 2, "disagree": 0}, "on_each_pair's_order": {"agree": 1, "disagree": 0}}, "all methods": {"on_each_member's_sign": {"agree": 2, "disagree": 0}, "on_each_pair's_order": {"agree": 1, "disagree": 0}}, "HSE06-D3(BJ) against r²SCAN+rVV10": {"on_each_member's_sign": {"agree": 2, "disagree": 0}, "on_each_pair's_order": {"agree": 1, "disagree": 0}, "mean_difference": 0.05, "mean_absolute_difference_as_percent_of_the_mean_size": 13.7, "mean_absolute_difference_in_changes_between_members_as_percent_of_their_mean_size": 9.8}, "rev-vdW-DF2 against r²SCAN+rVV10": {"on_each_member's_sign": {"agree": 2, "disagree": 0}, "on_each_pair's_order": {"agree": 1, "disagree": 0}, "mean_difference": 0.13, "mean_absolute_difference_as_percent_of_the_mean_size": 35.6, "mean_absolute_difference_in_changes_between_members_as_percent_of_their_mean_size": 24.4}, "CCSD(T) on a cluster against r²SCAN+rVV10": {"on_each_member's_sign": {"agree": 2, "disagree": 0}, "on_each_pair's_order": {"agree": 1, "disagree": 0}, "mean_difference": 0.14, "mean_absolute_difference_as_percent_of_the_mean_size": 38.4, "mean_absolute_difference_in_changes_between_members_as_percent_of_their_mean_size": 9.8}, "RPBE against r²SCAN+rVV10": {"on_each_member's_sign": {"agree": 2, "disagree": 0}, "on_each_pair's_order": {"agree": 1, "disagree": 0}, "mean_difference": 0.27, "mean_absolute_difference_as_percent_of_the_mean_size": 74.0, "mean_absolute_difference_in_changes_between_members_as_percent_of_their_mean_size": 53.7}, "ωB97M-V on a cluster against r²SCAN+rVV10": {"on_each_member's_sign": {"agree": 2, "disagree": 0}, "on_each_pair's_order": {"agree": 1, "disagree": 0}, "mean_difference": 0.16, "mean_absolute_difference_as_percent_of_the_mean_size": 43.8, "mean_absolute_difference_in_changes_between_members_as_percent_of_their_mean_size": 14.6}}}, {"quantity": "the saddle's energy from the gas, in eV", "methods_and_checks": ["Plane-wave PAW DFT on slabs in the DFT code, with no zero-point terms. A learned potential proposed the structures, r²SCAN+rVV10 converged them, and any other method is a single point on those. This sort of step missed our check against measurements. Against 3 measured activation energies of hydrides' and HCl's sticking on Si(001) and Ge(001), with zero-point terms added and the lowest of our mechanisms for each, r²SCAN+rVV10 was off by 0.33 eV on average (98% of their mean size), and too low in each. On the same structures the error was 0.26 eV (77%) in HSE06-D3(BJ), 0.21 eV (62%) in rev-vdW-DF2, 0.19 eV (57%) in RPBE. An apparent activation energy of sticking is only a rough measure of the saddle's energy from the gas. RPBE has no dispersion term, so can put a state that dispersion binds, as it does a large adsorbed molecule, far too high. The methods' agreement is therefore also counted without it. A value “on a cluster” is a hybrid's on the slab, corrected to the named method on a cluster that is cut from it, and so isn't independent of that hybrid's."], "members": [{"member": "Ge, at two bonded surface atoms (bare Ge and bare Ge)", "r²SCAN+rVV10": 0.21, "CCSD(T) on a cluster": 0.34, "HSE06-D3(BJ)": 0.14, "rev-vdW-DF2": 0.46, "RPBE": 0.95, "ωB97M-V on a cluster": 0.34}, {"member": "Si, at two bonded surface atoms (bare Si and bare Si)", "r²SCAN+rVV10": -0.29, "CCSD(T) on a cluster": -0.11, "HSE06-D3(BJ)": -0.37, "rev-vdW-DF2": -0.17, "RPBE": 0.32, "ωB97M-V on a cluster": -0.18}], "agreement": {"margin": 0.03, "all methods but CCSD(T) on a cluster and RPBE and ωB97M-V on a cluster": {"on_each_member's_sign": {"agree": 2, "disagree": 0}, "on_each_pair's_order": {"agree": 1, "disagree": 0}}, "all methods": {"on_each_member's_sign": {"agree": 1, "disagree": 1}, "on_each_pair's_order": {"agree": 1, "disagree": 0}}, "HSE06-D3(BJ) against r²SCAN+rVV10": {"on_each_member's_sign": {"agree": 2, "disagree": 0}, "on_each_pair's_order": {"agree": 1, "disagree": 0}, "mean_difference": -0.075, "mean_absolute_difference_as_percent_of_the_mean_size": 30.0, "mean_absolute_difference_in_changes_between_members_as_percent_of_their_mean_size": 2.0}, "rev-vdW-DF2 against r²SCAN+rVV10": {"on_each_member's_sign": {"agree": 2, "disagree": 0}, "on_each_pair's_order": {"agree": 1, "disagree": 0}, "mean_difference": 0.185, "mean_absolute_difference_as_percent_of_the_mean_size": 74.0, "mean_absolute_difference_in_changes_between_members_as_percent_of_their_mean_size": 26.0}, "CCSD(T) on a cluster against r²SCAN+rVV10": {"on_each_member's_sign": {"agree": 2, "disagree": 0}, "on_each_pair's_order": {"agree": 1, "disagree": 0}, "mean_difference": 0.155, "mean_absolute_difference_as_percent_of_the_mean_size": 62.0, "mean_absolute_difference_in_changes_between_members_as_percent_of_their_mean_size": 10.0}, "RPBE against r²SCAN+rVV10": {"on_each_member's_sign": {"agree": 1, "disagree": 1}, "on_each_pair's_order": {"agree": 1, "disagree": 0}, "mean_difference": 0.675, "mean_absolute_difference_as_percent_of_the_mean_size": 270.0, "mean_absolute_difference_in_changes_between_members_as_percent_of_their_mean_size": 26.0}, "ωB97M-V on a cluster against r²SCAN+rVV10": {"on_each_member's_sign": {"agree": 2, "disagree": 0}, "on_each_pair's_order": {"agree": 1, "disagree": 0}, "mean_difference": 0.12, "mean_absolute_difference_as_percent_of_the_mean_size": 48.0, "mean_absolute_difference_in_changes_between_members_as_percent_of_their_mean_size": 4.0}}}, {"quantity": "the adsorption energy, in eV", "methods_and_checks": ["Plane-wave PAW DFT on slabs in the DFT code, with no zero-point terms. A learned potential proposed the structures, r²SCAN+rVV10 converged them, and any other method is a single point on those. This sort of step missed our check against measurements. Against 3 measured activation energies of hydrides' and HCl's sticking on Si(001) and Ge(001), with zero-point terms added and the lowest of our mechanisms for each, r²SCAN+rVV10 was off by 0.33 eV on average (98% of their mean size), and too low in each. On the same structures the error was 0.26 eV (77%) in HSE06-D3(BJ), 0.21 eV (62%) in rev-vdW-DF2, 0.19 eV (57%) in RPBE. An apparent activation energy of sticking is only a rough measure of the saddle's energy from the gas. RPBE has no dispersion term, so can put a state that dispersion binds, as it does a large adsorbed molecule, far too high. The methods' agreement is therefore also counted without it. A value “on a cluster” is a hybrid's on the slab, corrected to the named method on a cluster that is cut from it, and so isn't independent of that hybrid's."], "members": [{"member": "Ge, at two bonded surface atoms (bare Ge and bare Ge)", "r²SCAN+rVV10": -0.36, "CCSD(T) on a cluster": -0.38, "HSE06-D3(BJ)": -0.5, "rev-vdW-DF2": -0.29, "RPBE": 0.2, "ωB97M-V on a cluster": -0.43}, {"member": "Si, at two bonded surface atoms (bare Si and bare Si)", "r²SCAN+rVV10": -0.45, "CCSD(T) on a cluster": -0.39, "HSE06-D3(BJ)": -0.57, "rev-vdW-DF2": -0.41, "RPBE": 0.12, "ωB97M-V on a cluster": -0.47}], "agreement": {"margin": 0.03, "all methods but CCSD(T) on a cluster and RPBE and ωB97M-V on a cluster": {"on_each_member's_sign": {"agree": 2, "disagree": 0}, "on_each_pair's_order": {"agree": 1, "disagree": 0}}, "all methods": {"on_each_member's_sign": {"agree": 0, "disagree": 2}, "on_each_pair's_order": {"agree": 0, "disagree": 0, "too_close_to_tell": 1}}, "HSE06-D3(BJ) against r²SCAN+rVV10": {"on_each_member's_sign": {"agree": 2, "disagree": 0}, "on_each_pair's_order": {"agree": 1, "disagree": 0}, "mean_difference": -0.13, "mean_absolute_difference_as_percent_of_the_mean_size": 32.1, "mean_absolute_difference_in_changes_between_members_as_percent_of_their_mean_size": 22.2}, "rev-vdW-DF2 against r²SCAN+rVV10": {"on_each_member's_sign": {"agree": 2, "disagree": 0}, "on_each_pair's_order": {"agree": 1, "disagree": 0}, "mean_difference": 0.055, "mean_absolute_difference_as_percent_of_the_mean_size": 13.6, "mean_absolute_difference_in_changes_between_members_as_percent_of_their_mean_size": 33.3}, "CCSD(T) on a cluster against r²SCAN+rVV10": {"on_each_member's_sign": {"agree": 2, "disagree": 0}, "on_each_pair's_order": {"agree": 0, "disagree": 0, "too_close_to_tell": 1}, "mean_difference": 0.02, "mean_absolute_difference_as_percent_of_the_mean_size": 9.9, "mean_absolute_difference_in_changes_between_members_as_percent_of_their_mean_size": 88.9}, "RPBE against r²SCAN+rVV10": {"on_each_member's_sign": {"agree": 0, "disagree": 2}, "on_each_pair's_order": {"agree": 1, "disagree": 0}, "mean_difference": 0.565, "mean_absolute_difference_as_percent_of_the_mean_size": 139.5, "mean_absolute_difference_in_changes_between_members_as_percent_of_their_mean_size": 11.1}, "ωB97M-V on a cluster against r²SCAN+rVV10": {"on_each_member's_sign": {"agree": 2, "disagree": 0}, "on_each_pair's_order": {"agree": 1, "disagree": 0}, "mean_difference": -0.045, "mean_absolute_difference_as_percent_of_the_mean_size": 11.1, "mean_absolute_difference_in_changes_between_members_as_percent_of_their_mean_size": 55.6}}}, {"quantity": "the reaction energy, in eV", "methods_and_checks": ["Plane-wave PAW DFT on slabs in the DFT code, with no zero-point terms. A learned potential proposed the structures, r²SCAN+rVV10 converged them, and any other method is a single point on those. This sort of step missed our check against measurements. Against 3 measured activation energies of hydrides' and HCl's sticking on Si(001) and Ge(001), with zero-point terms added and the lowest of our mechanisms for each, r²SCAN+rVV10 was off by 0.33 eV on average (98% of their mean size), and too low in each. On the same structures the error was 0.26 eV (77%) in HSE06-D3(BJ), 0.21 eV (62%) in rev-vdW-DF2, 0.19 eV (57%) in RPBE. An apparent activation energy of sticking is only a rough measure of the saddle's energy from the gas. RPBE has no dispersion term, so can put a state that dispersion binds, as it does a large adsorbed molecule, far too high. The methods' agreement is therefore also counted without it. A value “on a cluster” is a hybrid's on the slab, corrected to the named method on a cluster that is cut from it, and so isn't independent of that hybrid's."], "members": [{"member": "Ge, at two bonded surface atoms (bare Ge and bare Ge)", "r²SCAN+rVV10": -1.69, "CCSD(T) on a cluster": -1.79, "HSE06-D3(BJ)": -1.84, "rev-vdW-DF2": -1.27, "RPBE": -0.74, "ωB97M-V on a cluster": -1.78}, {"member": "Si, at two bonded surface atoms (bare Si and bare Si)", "r²SCAN+rVV10": -2.42, "CCSD(T) on a cluster": -2.43, "HSE06-D3(BJ)": -2.52, "rev-vdW-DF2": -2.19, "RPBE": -1.63, "ωB97M-V on a cluster": -2.43}], "agreement": {"margin": 0.03, "all methods but CCSD(T) on a cluster and RPBE and ωB97M-V on a cluster": {"on_each_member's_sign": {"agree": 2, "disagree": 0}, "on_each_pair's_order": {"agree": 1, "disagree": 0}}, "all methods": {"on_each_member's_sign": {"agree": 2, "disagree": 0}, "on_each_pair's_order": {"agree": 1, "disagree": 0}}, "HSE06-D3(BJ) against r²SCAN+rVV10": {"on_each_member's_sign": {"agree": 2, "disagree": 0}, "on_each_pair's_order": {"agree": 1, "disagree": 0}, "mean_difference": -0.125, "mean_absolute_difference_as_percent_of_the_mean_size": 6.1, "mean_absolute_difference_in_changes_between_members_as_percent_of_their_mean_size": 6.8}, "rev-vdW-DF2 against r²SCAN+rVV10": {"on_each_member's_sign": {"agree": 2, "disagree": 0}, "on_each_pair's_order": {"agree": 1, "disagree": 0}, "mean_difference": 0.325, "mean_absolute_difference_as_percent_of_the_mean_size": 15.8, "mean_absolute_difference_in_changes_between_members_as_percent_of_their_mean_size": 26.0}, "CCSD(T) on a cluster against r²SCAN+rVV10": {"on_each_member's_sign": {"agree": 2, "disagree": 0}, "on_each_pair's_order": {"agree": 1, "disagree": 0}, "mean_difference": -0.055, "mean_absolute_difference_as_percent_of_the_mean_size": 2.7, "mean_absolute_difference_in_changes_between_members_as_percent_of_their_mean_size": 12.3}, "RPBE against r²SCAN+rVV10": {"on_each_member's_sign": {"agree": 2, "disagree": 0}, "on_each_pair's_order": {"agree": 1, "disagree": 0}, "mean_difference": 0.87, "mean_absolute_difference_as_percent_of_the_mean_size": 42.3, "mean_absolute_difference_in_changes_between_members_as_percent_of_their_mean_size": 21.9}, "ωB97M-V on a cluster against r²SCAN+rVV10": {"on_each_member's_sign": {"agree": 2, "disagree": 0}, "on_each_pair's_order": {"agree": 1, "disagree": 0}, "mean_difference": -0.05, "mean_absolute_difference_as_percent_of_the_mean_size": 2.4, "mean_absolute_difference_in_changes_between_members_as_percent_of_their_mean_size": 11.0}}}]}